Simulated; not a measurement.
{"material": "amorphous Hf₅₁Ta₄₉ oxide", "family": "amorphous high-κ oxides", "design": {"base": "Hf", "second": "Ta", "second_percent": 49, "third": null, "third_percent": 0, "fourth": null, "fourth_percent": 0, "nitrogen": 0}, "nominal_atomic_percent": {"Hf": 15.72, "O": 69.18, "Ta": 15.1}, "method": "One cell of this glass, which learned potentials quenched from the melt and DFT then relaxed. One cell's values scatter about the glass's. Springs kept the hot anions from pairing. So fast a quench leaves more disorder than a real glass has, and the composition may really crystallise or unmix. VASP then calculated the cells in r²SCAN+rVV10 at one k-point, without spin. A cell counts as relaxed if no force is over 0.15 eV/Å. A learned potential proposes how the ions follow a strain or a field, and directions in which it slides are pinned. That can leave one cell's modulus a fifth too high. The moduli are Voigt's averages, an upper bound. Neighbours are counted within 1.32 times the cation's usual distance to its three nearest anions, and their means are over the cations. The mean bond length averages each kind of bond's median. The formation energy is from the elements' crystals and molecules, whose runs had their own cutoff and k-meshes, with no correction. The electrons' responses are plain r²SCAN's. The spectrum is of independent electrons on a finer mesh, with the empty bands raised by HSE06's shift. Tauc's line is fitted where α is 30,000 to 200,000 per cm, and no gap is given where it ends well below the cells' lowest transitions. The index is at 633 nm, from ε∞ in a finite field, with that spectrum's dispersion.", "check_against_measurements": {"summary": "Against measurements on dense films and bulk glasses of oxides and oxynitrides, this method's mean error, and its root-mean-square error in a change, were: density 1% low and 5% (45 cases); Young's modulus 18% low and 21% (29 cases); index 1% high and 3% (34 cases); dielectric constant κ 3% low and 37% (76 cases); Tauc gap 13% low and 23% (31 cases, and 1 with no value). Over amorphous materials of all sorts, they were 1% high and 2% for 50 bond lengths, and 1% high and 13% for 53 coordination numbers. No formation energy or thermal conductivity was compared.", "properties": {"density": {"bar": "met", "least_change_taken_as_resolved": "12%"}, "Young's modulus": {"bar": "missed, with an error in a change of 21% (23% among films), against a bar of 11% and 64% for predicting no change", "least_change_taken_as_resolved": "26%"}, "refractive index": {"bar": "missed, with an error in a change of 4.1% among films, against a bar of 3.5% and 19% for predicting no change", "least_change_taken_as_resolved": "7%"}, "dielectric constant κ": {"bar": "missed, with an error in a change of 37% (45% among films), against a bar of 15% and 90% for predicting no change", "least_change_taken_as_resolved": "57%"}, "Tauc gap": {"bar": "missed, with an error in a change of 23%, against a bar of 9% and 39% for predicting no change", "least_change_taken_as_resolved": "26%"}, "mean bond length": {"bar": "missed, with an error in a change of 2.7% among films, against a bar of 2% and 22% for predicting no change", "least_change_taken_as_resolved": "4%"}, "mean coordination number": {"bar": "missed, with an error in a change of 13% (15% among films), against a bar of 10% and 69% for predicting no change", "least_change_taken_as_resolved": "17%"}}}, "atoms_in_the_cell": {"Hf": 16, "O": 67, "Ta": 14}, "density_g_per_cm3": 8.48, "youngs_modulus_gpa": 108.446, "mean_coordination": 5.967, "mean_bond_length_angstrom": 2.045, "formation_energy_ev_per_atom": -3.359, "bulk_modulus_gpa": 92.253, "shear_modulus_gpa": 41.58, "failures": [], "structure_from_the_learned_potential": {"cubic_cell_side_angstrom": 10.89, "positions_angstrom": {"Hf": [[6.861, 10.863, 7.939], [1.408, 1.172, 2.622], [2.936, 9.275, 0.623], [7.952, 6.475, 10.227], [9.031, 1.164, 2.272], [7.11, 7.69, 6.644], [3.974, 4.499, 3.16], [6.802, 10.213, 4.81], [4.891, 6.718, 0.705], [6.477, 3.862, 5.258], [10.144, 9.393, 0.512], [4.493, 8.122, 3.737], [10.386, 3.725, 0.388], [0.773, 3.509, 8.162], [3.898, 8.569, 8.409], [1.004, 10.259, 8.092]], "O": [[6.905, 2.562, 1.266], [8.449, 7.288, 8.207], [4.788, 8.774, 1.794], [7.883, 4.828, 8.896], [9.929, 3.201, 9.29], [7.79, 0.146, 3.404], [5.638, 8.796, 7.487], [3.553, 7.417, 5.544], [10.672, 4.718, 4.254], [9.381, 7.709, 10.807], [2.444, 9.749, 9.521], [7.431, 1.277, 9.663], [0.236, 8.401, 8.394], [1.199, 4.208, 10.169], [9.099, 3.319, 2.364], [5.551, 0.147, 0.652], [4.808, 10.215, 4.175], [6.396, 5.216, 0.637], [6.377, 8.178, 4.697], [10.383, 3.038, 6.526], [3.394, 1.694, 6.66], [8.237, 10.115, 1.05], [10.47, 1.773, 3.773], [10.639, 10.87, 1.999], [6.168, 4.282, 3.245], [6.812, 7.607, 0.699], [2.772, 9.588, 6.96], [9.112, 7.205, 5.752], [0.98, 2.393, 0.993], [4.015, 2.099, 0.237], [2.677, 2.746, 9.055], [8.335, 4.747, 5.068], [4.127, 4.572, 7.815], [2.401, 5.801, 3.341], [5.085, 0.888, 8.791], [0.467, 5.351, 1.411], [2.885, 7.187, 0.961], [7.869, 2.374, 5.008], [2.424, 0.787, 4.327], [4.304, 4.808, 5.163], [8.687, 0.785, 7.686], [10.733, 5.471, 8.121], [1.793, 4.458, 6.645], [3.076, 6.866, 8.056], [4.864, 6.403, 2.74], [2.558, 0.022, 1.576], [2.406, 8.679, 3.677], [5.527, 3.392, 9.571], [0.904, 7.084, 6.046], [7.068, 9.557, 9.51], [0.511, 9.839, 6.094], [4.881, 2.452, 4.298], [7.809, 9.622, 6.443], [9.422, 1.767, 0.324], [5.794, 6.393, 9.379], [0.984, 8.576, 1.077], [10.375, 10.491, 9.749], [2.762, 3.009, 2.454], [8.271, 6.045, 2.802], [6.402, 5.72, 6.593], [10.772, 7.38, 3.317], [0.476, 1.345, 8.31], [5.972, 3.119, 7.088], [3.753, 4.79, 0.917], [5.825, 0.492, 6.176], [4.594, 8.554, 10.317], [8.838, 4.996, 0.407]], "Ta": [[6.166, 4.846, 8.357], [9.536, 6.18, 4.155], [3.185, 5.635, 6.547], [9.623, 3.13, 4.895], [5.926, 1.848, 10.76], [10.28, 7.07, 7.457], [6.575, 9.473, 0.381], [4.126, 0.97, 5.031], [9.509, 1.326, 9.276], [1.329, 6.761, 2.139], [1.82, 8.631, 5.485], [2.643, 3.335, 0.408], [7.529, 4.447, 1.906], [4.27, 2.47, 8.109]]}}, "structure_relaxed_by_dft": {"cubic_cell_side_angstrom": 10.816, "positions_angstrom": {"Hf": [[6.805, 10.774, 7.905], [1.384, 1.17, 2.624], [2.958, 9.242, 0.615], [7.927, 6.44, 10.116], [8.935, 1.168, 2.238], [7.1, 7.635, 6.6], [3.914, 4.44, 3.152], [6.757, 10.15, 4.795], [4.857, 6.622, 0.67], [6.41, 3.861, 5.219], [10.085, 9.355, 0.485], [4.513, 8.024, 3.7], [10.319, 3.73, 0.402], [0.787, 3.492, 8.106], [3.876, 8.566, 8.334], [0.994, 10.21, 8.025]], "O": [[6.912, 2.456, 1.329], [8.436, 7.259, 8.153], [4.821, 8.707, 1.772], [7.848, 4.791, 8.798], [9.873, 3.219, 9.223], [7.718, 0.122, 3.366], [5.62, 8.756, 7.42], [3.566, 7.433, 5.502], [10.606, 4.712, 4.244], [9.339, 7.647, 10.754], [2.456, 9.736, 9.441], [7.377, 1.247, 9.606], [0.299, 8.338, 8.419], [1.202, 4.244, 10.103], [9.081, 3.324, 2.35], [5.466, 0.095, 0.619], [4.772, 10.111, 4.152], [6.313, 5.089, 0.602], [6.388, 8.103, 4.655], [10.287, 3.035, 6.501], [3.284, 1.661, 6.636], [8.185, 10.053, 1.045], [10.394, 1.757, 3.752], [10.561, 10.806, 1.968], [6.095, 4.214, 3.227], [6.782, 7.489, 0.699], [2.753, 9.574, 6.854], [9.092, 7.187, 5.716], [0.958, 2.348, 0.94], [4.009, 2.086, 0.306], [2.674, 2.73, 9.07], [8.256, 4.744, 5.025], [4.065, 4.554, 7.774], [2.386, 5.775, 3.355], [5.02, 0.852, 8.757], [0.451, 5.357, 1.435], [2.889, 7.154, 0.963], [7.778, 2.361, 4.938], [2.331, 0.61, 4.339], [4.289, 4.811, 5.143], [8.589, 0.846, 7.585], [10.69, 5.451, 8.063], [1.781, 4.394, 6.573], [3.069, 6.852, 8.016], [4.859, 6.322, 2.708], [2.564, 0.046, 1.581], [2.406, 8.556, 3.548], [5.494, 3.329, 9.503], [1.033, 6.999, 6.032], [7.044, 9.448, 9.454], [0.429, 9.685, 6.063], [4.715, 2.428, 4.257], [7.786, 9.571, 6.415], [9.341, 1.766, 0.306], [5.769, 6.364, 9.313], [1.005, 8.551, 1.044], [10.278, 10.436, 9.632], [2.659, 2.982, 2.468], [8.185, 6.012, 2.753], [6.36, 5.687, 6.552], [10.704, 7.402, 3.337], [0.496, 1.363, 8.242], [5.897, 3.081, 7.027], [3.713, 4.748, 0.936], [5.736, 0.488, 6.151], [4.59, 8.483, 10.23], [8.753, 4.952, 0.392]], "Ta": [[6.108, 4.799, 8.309], [9.457, 6.16, 4.107], [3.123, 5.64, 6.493], [9.549, 3.12, 4.858], [5.876, 1.808, 10.73], [10.275, 7.059, 7.404], [6.525, 9.358, 0.406], [4.041, 0.915, 5.017], [9.421, 1.357, 9.189], [1.34, 6.779, 2.148], [1.82, 8.604, 5.378], [2.598, 3.306, 0.38], [7.46, 4.393, 1.888], [4.234, 2.439, 8.041]]}}, "run_times": ["melt and quench on the learned potential PET-MAD-S 1.6, 4 runs (104 atoms): 3,476 to 7,480 s each on 4 vCPUs (AMD EPYC, Intel Xeon).", "r²SCAN+rVV10 relaxation in VASP, 6 runs (97 to 104 atoms): 465 to 3,005 s each on 16 vCPUs (AMD EPYC, Intel Xeon).", "r²SCAN response to a field in VASP, 4 runs (97 to 104 atoms): 1,096 to 2,195 s each on 16 vCPUs (AMD EPYC, Intel Xeon).", "r²SCAN+rVV10 force constants in VASP, 4 runs (97 to 104 atoms): 610 to 1,033 s each on 16 vCPUs (AMD EPYC, Intel Xeon).", "r²SCAN+rVV10 elastic constants in VASP, 6 runs (97 to 104 atoms): 744 to 1,402 s each on 16 vCPUs (AMD EPYC, Intel Xeon).", "HSE06 levels in VASP, 4 runs (97 to 104 atoms): 183 to 385 s each on 16 vCPUs (AMD EPYC, Intel Xeon).", "r²SCAN optical spectrum in VASP, 4 runs (97 to 104 atoms): 571 to 793 s each on 16 vCPUs (AMD EPYC, Intel Xeon).", "melt and quench on the learned potential PET-MAD-S 1.6 (with VASP's single points, to correct its pressure), 2 runs (97 atoms): 3,775 to 5,157 s each on 4 vCPUs (AMD EPYC, Intel Xeon)."]}